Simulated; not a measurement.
{"formula": "In2Te3", "space_group": "Imm2", "property": "the electronic and static permittivities, Born charges and optical vibrations at Γ", "method": {"name": "the dielectric response, starting from the crystal as relaxed in r²SCAN", "program": "our DFT code", "run_in": "r²SCAN", "as_run": ["Our DFT code calculated the response to a field and the vibrations at Γ by perturbation theory in r²SCAN, for the relaxed crystal."], "by_quantity": ["birefringence: r²SCAN, of the electrons alone, at long wavelengths; in size", "refractive index: r²SCAN, of the electrons alone, at long wavelengths"], "in_general": "Perturbation theory gives the electronic permittivity and, except in most magnets, the Born charges. Where it can't take the ground state's functional, another stands in. Harmonic vibrations give the ions' part. Against measurements, r²SCAN's electronic permittivity was typically 5% off (HSE06's 2%), at worst 31% high or 66% low, and the top frequency 3%. Across 120 crystals, r²SCAN's static permittivity was typically 4% off below 20, and 21% above. Our DFT code gives the electrons' response and force constants. A repeat uses VASP. Our own scripts take slopes where runs give only forces or Berry phases, impose symmetry and sum rules, find the modes, and apply Gonze and Lee's formulas.", "caveats": ["In our tests r²SCAN's ε∞ was 7% above measurement in GaAs, but 29% in Cu₂O, whose band edge has d states.", "The real crystal is zinc blende with a third of its In sites empty, at random or in a large superstructure. This is a small ordered model of it, in Imm2."]}, "notes": ["Our DFT code calculated the response to a field and the vibrations at Γ by perturbation theory in r²SCAN, for the relaxed crystal."], "caution": "Some of these results are doubtful; see the notes after them.", "values": {"electronic_permittivity": 8.72, "static_permittivity": 12.4, "refractive_index": 2.953, "birefringence": 0.017, "lowest_optical_vibration_at_Γ_in_cm⁻¹": 26, "highest_vibration_at_Γ_without_the_longitudinal_shift_in_cm⁻¹": 184, "highest_vibration_at_Γ_with_the_longitudinal_shift_in_cm⁻¹": 196}, "structure": {"cell": {"a": 4.417, "b": 13.321, "c": 6.348}, "sites": [["In", "4d", 0, 0.1601, 0], ["Te", "2a", 0, 0, 0.2705], ["Te", "4d", 0, 0.3472, 0.2139]], "relaxed_in": "r²SCAN", "starting_structure": "a calculated one from the Materials Project"}, "notes_on_the_results": {"notes": ["Electronic permittivity ε∞, with the ions held: 8.76 along a, 8.74 along b and 8.66 along c, with a mean of 8.72. Well below the gap and above the vibrations, the mean gives a refractive index of 2.953, and the birefringence is 0.017. In r²SCAN, whose gaps are usually too narrow, the least direct gap is only 0.63 eV, so the index and the figures that follow from it may be too large. In our tests r²SCAN's ε∞ was 7% above measurement in GaAs, but 29% in Cu₂O, whose band edge has d states.", "Born charges in e, as means over directions: In +2.79, Te1 −1.64 (principal values −2.59, −1.65 and −0.69), Te2 −1.97 (principal values −2.56, −2.48 and −0.86). For a shift and a field along c they are +2.62, −1.65 and −1.79.", "Static permittivity, with the ions free and the cell held: 15.0 along a, 11.1 along b and 11.2 along c, with a mean of 12.4. Of the 3.69 that the ions add to the mean, 1.18 comes from the vibration at 135 cm⁻¹ (kinetic energy 51% In and 49% Te), 0.90 from that at 26 cm⁻¹ (89% Te and 11% In) and 0.57 from that at 158 cm⁻¹ (53% Te and 47% In). The polar vibrations' mean frequency, weighted by what each adds and taken over inverse squares, is 50 cm⁻¹.", "Optical vibrations at Γ, without the longitudinal shift, in cm⁻¹: 26*, 47, 63*, 72*, 95*, 130*, 135*, 137, 157*, 158*, 180*, 184*. Those marked * are infrared-active. The lowest one's kinetic energy is 89% Te and 11% In, and the highest one's 62% In and 38% Te. With the field that a long polar wave brings, the highest frequency in any direction is 196 cm⁻¹, and that vibration's kinetic energy is 56% In and 44% Te."], "on_the_method": {"caveats": ["In r²SCAN, whose gaps are usually too narrow, the least direct gap is only 0.63 eV, so the index and the figures that follow from it may be too large."]}}, "run_times": {"this_calculation": ["Our DFT code, r²SCAN DFPT Γ-point phonons, permittivity and Born charges with their ground state (5 atoms, 192 k-points, 2,288-point k-mesh for the field's response in a reduced basis): 13 min on 16 vCPUs (AMD EPYC)."]}}